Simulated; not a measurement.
{"formula": "Cs2LaCeS4", "space_group": "P2/m", "property": "band gap", "method": {"name": "HSE06, without phonons or spin–orbit coupling", "program": "dft", "known_error": "We have no test on such magnets, and in our tests on 44 magnetic insulators of 3d metals HSE06 missed the measured gap by 0.7 eV on average."}, "notes": ["Coordinates of k are in the reciprocal axes of the conventional cell.", "The remaining notes are on the crystal's structure and ground state.", "r²SCAN leaves the 4f electron of trivalent Ce at the Fermi level, which can make an insulator a metal. A partly filled 4f shell has several states in r²SCAN, and a calculation can end in one that is up to 0.1 eV per atom above the lowest.", "r²SCAN+rVV10 can choose the wrong magnetic order, or give one to a crystal that really has none."], "caution": "The crystal's structure or ground state is in some doubt; see the notes after the results.", "structure": {"cell": {"a": 7.42, "b": 4.285, "c": 8.398, "beta": 107.15}, "sites": [["Cs", "1a", 0, 0, 0], ["Cs", "1e", 0.5, 0.5, 0], ["La", "1f", 0, 0.5, 0.5], ["Ce", "1g", 0.5, 0, 0.5], ["S", "2m", 0.232, 0, 0.6889], ["S", "2n", 0.273, 0.5, 0.312]], "relaxed_in": "r²SCAN+rVV10", "starting_structure": "a calculated one from the Alexandria database"}, "values": {"band_gap_eV": 2.89, "gap_type": "direct", "valence_top_at": "zone-boundary point k = (0.5, 0.5, −0.5)", "conduction_bottom_at": "zone-boundary point k = (0.5, 0.5, −0.5)", "least_direct_gap_eV": 2.89}, "ground_state": {"method": "r²SCAN+rVV10", "program": "dft", "energy_above_hull_meV_per_atom": 3, "band_gap_eV": 0.71, "magnetic_order": "ferromagnetic", "kind_of_order_is_decided_in_this_method": false}, "notes_on_the_results": {"notes": ["Both edges belong to the majority spin.", "The remaining notes are on the crystal's structure and ground state.", "The magnetic order is undecided, since the lowest states are too close to rank with confidence.", "The gap depends on the order: in r²SCAN+rVV10 and on the same k-points, another state, with opposed spins and no net moment, has a gap that is 0.06 eV wider."]}, "run_times": {"this_property": ["HSE06 single point with band energies (8 atoms, 45 k-points, bands at 8 k-points, spin-polarised): 8.0 min on 16 vCPUs (Intel Xeon)."]}}